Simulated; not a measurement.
{"formula": "Mn6NiPdN2", "space_group": "P4/mmm", "property": "plasma frequency and Fermi velocity", "method": {"name": "r²SCAN", "program": "The DFT code and BoltzTraP2 26.3.1", "known_error": "In our tests on 28 metals, its plasma frequencies missed the measured ones by 13% in the median and were mostly too high, most of all in the magnets Fe and FeSn, at 1.7 and 2.6 times the measured."}, "notes": ["BoltzTraP2 interpolated the bands from 168 irreducible k-points. The sums over the Fermi surface are at 300 K, without spin–orbit coupling. The plasma frequency is Drude's, unscreened. All electrons are taken to have one mean free path λ, which isn't calculated. Correlations that make electrons heavier are left out.", "These are the figures of the magnetic order that is given, and can change much with that order.", "The remaining notes are on the crystal's structure and ground state.", "r²SCAN can give a metal moments that are too large, or that the real one lacks, and can choose the wrong order.", "r²SCAN's large moments on Mn made several metals' volumes over 5% too large in our tests."], "caution": "The crystal's structure or ground state is in some doubt; see the notes after the results.", "values": {"plasma_frequency_eV": 3.01, "rms_fermi_velocity_1e5_m_per_s": 3.09, "resistivity_times_mean_free_path_1e-16_ohm_m2": 17.8, "lowest_plasma_frequency_eV": 2.33, "highest_plasma_frequency_eV": 3.29, "resistivity_times_mean_free_path_along_best_axis_1e-16_ohm_m2": 15.3, "resistivity_times_mean_free_path_along_worst_axis_1e-16_ohm_m2": 26.8, "spin_polarisation_of_current_percent": -1}, "structure": {"cell": {"a": 3.95, "c": 7.777}, "sites": [["Mn", "1a", 0, 0, 0], ["Mn", "1b", 0, 0, 0.5], ["Mn", "4i", 0, 0.5, 0.2405], ["Ni", "1c", 0.5, 0.5, 0], ["Pd", "1d", 0.5, 0.5, 0.5], ["N", "2g", 0, 0, 0.2488]], "relaxed_in": "r²SCAN", "starting_structure": "a calculated one, made by putting other elements into a structure from the Materials Project or the Crystallography Open Database and relaxing it with the learned potential PET-OMat"}, "ground_state": {"method": "r²SCAN", "program": "dft", "energy_above_hull_meV_per_atom": 27, "magnetic_order": "ferrimagnetic"}, "notes_on_the_results": {"notes": ["The plasma frequency is 3.29 eV in the ab plane and 2.33 along c, with a root mean square of 3.01.", "The resistivity times λ is 15.3 × 10⁻¹⁶ Ω m² in the ab plane and 26.8 along c, with a harmonic mean of 17.8.", "The mean plasma frequency is 2.11 eV for the majority spin and 2.14 eV for the minority spin, which add in squares. In these sums the two spins have 0.21 and 0.23 states per eV and atom, with root-mean-square velocities of 3.11 and 3.07 × 10⁵ m/s. With one relaxation time, the current's spin polarisation is 1%, in favour of the minority spin.", "The remaining notes are on the crystal's structure and ground state.", "In its magnetic order, a distortion shifts atoms by up to 0.05 Å, which is averaged out in the structure that is given."]}, "run_times": {"this_property": ["r²SCAN single point with band energies, 3 runs (10 atoms, 810 k-points, spin-polarised): from 22 s (bands at 72 k-points) to 43 s (bands at 320 k-points) on 16 vCPUs (AMD EPYC), summing to 94 s.", "BoltzTraP2, band interpolation and Boltzmann transport, 2 runs (10 atoms): 4 s (8 bands, 72 irreducible k-points) and 4 s (9 bands, 168 irreducible k-points) on 4 vCPUs (AMD EPYC).", "Together these used 26 vCPU-minutes."]}}